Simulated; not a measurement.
{"material": "NiAl(110) on W-ended WC(0001) (tungsten carbide structure)", "family": "metal films on conducting carbides and nitrides", "design": {"metal": "NiAl(110)", "substrate": "WC(0001):W"}, "interface": "NiAl(110) on W-ended WC(0001) (tungsten carbide structure)", "metal_structure": "caesium chloride", "model": "A clean film on a clean face, at 0 K. It is strained to a common cell with at least six of its atoms to a layer, and never to a smaller one or a multiple of that, even where the two lattices match, so it usually meets the face at many different sites. The work of adhesion is the work to part them, or twice the metal's surface energy if that is less. The contact angle follows from it by the Young–Dupré equation.", "method": "r²SCAN+rVV10 with PAW at 450 eV, in the DFT code. The learned potential PET-MAD searched for the face's reconstruction and the film's placing, and DFT relaxed the lowest that it found, with the ceramic's lower half held and the film's outer layers rigid. There is no dipole correction. Each material's crystal and surface energy, and an insulator's band edges, were calculated once beforehand, and aren't among this design's timed runs.", "check_against_measurements": {"summary": "The work of adhesion was compared with published wetting, mostly read at second hand (Samsonov 1980, Xiao 1996, Nicholas 1998, Frage 2002, and others). Nearly all is of liquid drops, whose works were divided by 0.78, the median ratio of the liquids' measured tensions to the calculated surface energies. Only six pairs on these crystals were scored, too few for a verdict. Changes between Ag, Cu, Co and Ni on TiN were 0.89 J/m² off, against 1.68 for predicting none. The one change of substrate was 2.7 J/m² off, against a single doubtful angle for Co on ZrN, so the least change is supported only for a change of metal. On TiN and TiC, Ag, Cu, Co and Sn came out 0.5 to 1.2 J/m² too high. Pairs that reacted in the laboratory or were disputed were left out, though some are allowed here, such as Co on TiC. The angle was not scored, and the height is unchecked. Those six are all on the rock salt structure. Two that were found later, Cu on Mo₂C and Ag on Ti₂SnC, were missed by 0.1 and 0.2 J/m². The second was calculated to wet fully, so its value is just twice silver's surface energy. The other structures are unchecked, as are films of Sb, Bi and compounds.", "properties": {"work of adhesion": {"bar": "missed, with an error in a change of 1.30 J/m² where at most 0.45 was allowed, on 4 independent changes where 8 were needed", "least_change_taken_as_resolved": "1.5 J/m²"}}}, "warnings": ["The film is perfectly ordered, and none of its elements is let gather at a face. Its contact angle is only formal."], "work_of_adhesion_J_per_m2": 4.0, "work_to_part_J_per_m2": 4.27, "work_to_part_before_sides_relax_J_per_m2": 4.81, "work_to_part_by_PET_MAD_J_per_m2": 4.04, "given_back_as_sides_relax_J_per_m2": {"film": 0.48, "ceramic": 0.06}, "contact_angle_degrees": 0, "metal_surface_energy_J_per_m2": 2.0, "ceramic_surface_energy_mean_of_both_faces_J_per_m2": 5.39, "first_layer_above_highest_ceramic_atom_angstrom": 2.23, "first_layer_to_nearest_ceramic_atom": {"Al–W": {"least_angstrom": 2.57, "mean_angstrom": 2.64, "film_atoms": 7, "film_atoms_near_the_least": 7, "near_means_within_angstrom": 0.35}, "Al–C": {"least_angstrom": 3.67, "mean_angstrom": 3.85, "film_atoms": 7, "film_atoms_near_the_least": 6, "near_means_within_angstrom": 0.35}, "Ni–W": {"least_angstrom": 2.46, "mean_angstrom": 2.54, "film_atoms": 7, "film_atoms_near_the_least": 7, "near_means_within_angstrom": 0.35}, "Ni–C": {"least_angstrom": 3.51, "mean_angstrom": 3.7, "film_atoms": 7, "film_atoms_near_the_least": 6, "near_means_within_angstrom": 0.35}}, "in_the_top_angstrom_of_a_cell_of_the_bare_face": "1 W", "area_angstrom2": 80.5, "film_principal_strains": [0.0305, -0.0336], "angle_as_laid_between_film_shortest_in_plane_bond_and_face_shortest_repeat_degrees": 17.5, "k_mesh": [5, 2, 1], "crystals": ["NiAl is indexed in Pm-3m, with a = 2.857 Å, as DFT relaxed it. It started from the Crystallography Open Database's entry 9008802, which PET-MAD relaxed first."], "structure_relaxed_by_PET_MAD": {"cell_angstrom": [[4.36, 2.517, 0.0], [-10.173, 12.586, 0.0], [0.0, 0.0, 26.167]], "elements": ["W", "W", "W", "W", "W", "W", "W", "W", "W", "W", "W", "C", "C", "C", "C", "C", "C", "C", "C", "C", "C", "C", "W", "W", "W", "W", "W", "W", "W", "W", "W", "W", "W", "C", "C", "C", "C", "C", "C", "C", "C", "C", "C", "C", "W", "W", "W", "W", "W", "W", "W", "W", "W", "W", "W", "C", "C", "C", "C", "C", "C", "C", "C", "C", "C", "C", "Al", "Al", "Al", "Al", "Al", "Al", "Al", "Ni", "Ni", "Ni", "Ni", "Ni", "Ni", "Ni", "Al", "Al", "Al", "Al", "Al", "Al", "Al", "Ni", "Ni", "Ni", "Ni", "Ni", "Ni", "Ni", "Al", "Al", "Al", "Al", "Al", "Al", "Al", "Ni", "Ni", "Ni", "Ni", "Ni", "Ni", "Ni", "Al", "Al", "Al", "Al", "Al", "Al", "Al", "Ni", "Ni", "Ni", "Ni", "Ni", "Ni", "Ni"], "positions_angstrom": [[-7.273, 12.539, 12.263], [-5.764, 10.105, 12.253], [-4.351, 12.597, 12.361], [-4.411, 7.557, 12.295], [-2.849, 10.024, 12.315], [-2.964, 4.995, 12.32], [-1.53, 7.558, 12.303], [-1.394, 2.519, 12.294], [0.016, 5.094, 12.316], [-0.043, -0.006, 12.323], [1.48, 2.514, 12.3], [-7.266, 10.894, 10.888], [-5.825, 8.407, 10.889], [-4.333, 10.911, 10.898], [-4.374, 5.863, 10.92], [-2.926, 8.386, 10.888], [1.465, 5.87, 10.91], [-1.465, 5.857, 10.925], [2.915, 3.366, 10.9], [0.027, 3.372, 10.917], [-5.818, 13.428, 10.922], [1.444, 0.837, 10.911], [-7.269, 12.587, 9.47], [-5.811, 10.071, 9.464], [-4.359, 12.586, 9.476], [-4.363, 7.548, 9.469], [-2.907, 10.071, 9.469], [-2.909, 5.032, 9.478], [-1.458, 7.545, 9.477], [-1.45, 2.522, 9.478], [0.001, 5.036, 9.478], [0.001, 0.0, 9.476], [1.456, 2.521, 9.474], [-7.267, 10.908, 8.089], [-5.813, 8.391, 8.089], [-4.36, 10.908, 8.089], [-4.36, 5.874, 8.089], [-2.907, 8.391, 8.089], [1.453, 5.874, 8.089], [-1.453, 5.874, 8.089], [2.907, 3.356, 8.089], [0.0, 3.356, 8.089], [-5.813, 13.425, 8.089], [1.453, 0.839, 8.089], [-7.27, 12.587, 6.59], [-5.817, 10.07, 6.59], [-4.363, 12.587, 6.59], [-4.363, 7.553, 6.59], [-2.91, 10.07, 6.59], [-2.91, 5.036, 6.59], [-1.456, 7.553, 6.59], [-1.456, 2.518, 6.59], [-0.003, 5.036, 6.59], [4.357, 2.518, 6.59], [1.45, 2.518, 6.59], [-7.273, 10.909, 5.5], [-5.82, 8.392, 5.5], [-4.367, 10.909, 5.5], [-4.367, 5.874, 5.5], [-2.913, 8.392, 5.5], [1.447, 5.874, 5.5], [-1.46, 5.874, 5.5], [2.9, 3.357, 5.5], [-0.007, 3.357, 5.5], [-5.82, 13.426, 5.5], [1.447, 0.84, 5.5], [-4.348, 12.594, 14.933], [-1.825, 11.337, 14.538], [-2.476, 16.315, 14.559], [-8.232, 18.365, 14.591], [-5.571, 17.014, 14.569], [-10.579, 19.379, 14.588], [-8.937, 23.256, 14.554], [-2.189, 13.81, 14.53], [-4.228, 10.348, 14.43], [-4.462, 14.874, 14.469], [-6.013, 19.351, 14.632], [-7.789, 16.008, 14.556], [-8.399, 20.891, 14.632], [-11.029, 21.708, 14.57], [-3.468, 14.392, 16.661], [-0.836, 13.275, 16.65], [-6.197, 15.444, 16.62], [-7.219, 20.128, 16.636], [-8.952, 16.504, 16.631], [-9.849, 21.236, 16.63], [-12.628, 22.291, 16.616], [-2.942, 12.007, 16.708], [-10.452, 23.545, 16.541], [-5.72, 13.14, 16.728], [-6.783, 17.748, 16.608], [-4.018, 16.709, 16.553], [-9.4, 18.871, 16.682], [-7.664, 22.512, 16.592], [-4.323, 12.576, 18.647], [-1.624, 11.497, 18.647], [-2.662, 16.172, 18.647], [-8.06, 18.33, 18.647], [-5.361, 17.251, 18.647], [-10.76, 19.408, 18.647], [-9.099, 23.005, 18.647], [-2.143, 13.835, 18.647], [-3.804, 10.238, 18.647], [-4.842, 14.913, 18.647], [-5.88, 19.588, 18.647], [-7.542, 15.992, 18.647], [-8.58, 20.667, 18.647], [-11.279, 21.746, 18.647], [-3.493, 14.374, 20.668], [-0.794, 13.295, 20.668], [-6.192, 15.453, 20.668], [-7.23, 20.128, 20.668], [-8.891, 16.532, 20.668], [-9.929, 21.207, 20.668], [-12.628, 22.285, 20.668], [-2.974, 12.036, 20.668], [-10.448, 23.544, 20.668], [-5.673, 13.115, 20.668], [-6.711, 17.79, 20.668], [-4.012, 16.711, 20.668], [-9.41, 18.869, 20.668], [-7.749, 22.465, 20.668]]}, "structure_relaxed_by_DFT": {"cell_angstrom": [[4.36, 2.517, 0.0], [-10.173, 12.586, 0.0], [0.0, 0.0, 26.167]], "elements": ["W", "W", "W", "W", "W", "W", "W", "W", "W", "W", "W", "C", "C", "C", "C", "C", "C", "C", "C", "C", "C", "C", "W", "W", "W", "W", "W", "W", "W", "W", "W", "W", "W", "C", "C", "C", "C", "C", "C", "C", "C", "C", "C", "C", "W", "W", "W", "W", "W", "W", "W", "W", "W", "W", "W", "C", "C", "C", "C", "C", "C", "C", "C", "C", "C", "C", "Al", "Al", "Al", "Al", "Al", "Al", "Al", "Ni", "Ni", "Ni", "Ni", "Ni", "Ni", "Ni", "Al", "Al", "Al", "Al", "Al", "Al", "Al", "Ni", "Ni", "Ni", "Ni", "Ni", "Ni", "Ni", "Al", "Al", "Al", "Al", "Al", "Al", "Al", "Ni", "Ni", "Ni", "Ni", "Ni", "Ni", "Ni", "Al", "Al", "Al", "Al", "Al", "Al", "Al", "Ni", "Ni", "Ni", "Ni", "Ni", "Ni", "Ni"], "positions_angstrom": [[-7.281, 12.538, 12.247], [-5.772, 10.095, 12.231], [-4.338, 12.585, 12.324], [-4.404, 7.556, 12.282], [-2.86, 10.026, 12.289], [-2.951, 4.997, 12.31], [-1.53, 7.558, 12.286], [-1.4, 2.52, 12.273], [0.013, 5.097, 12.298], [-0.048, 0.003, 12.307], [1.48, 2.521, 12.284], [-7.258, 10.896, 10.895], [-5.815, 8.406, 10.896], [-4.326, 10.905, 10.917], [-4.379, 5.864, 10.934], [-2.93, 8.384, 10.896], [1.471, 5.866, 10.917], [-1.473, 5.856, 10.932], [2.905, 3.367, 10.904], [0.028, 3.382, 10.926], [-5.815, 13.427, 10.94], [1.446, 0.836, 10.922], [-7.266, 12.587, 9.459], [-5.808, 10.069, 9.451], [-4.357, 12.587, 9.469], [-4.363, 7.546, 9.46], [-2.904, 10.071, 9.459], [-2.909, 5.032, 9.468], [-1.459, 7.547, 9.466], [-1.449, 2.522, 9.464], [0.001, 5.036, 9.467], [0.0, -0.001, 9.468], [1.453, 2.52, 9.464], [-7.267, 10.908, 8.089], [-5.813, 8.391, 8.089], [-4.36, 10.908, 8.089], [-4.36, 5.874, 8.089], [-2.907, 8.391, 8.089], [1.453, 5.874, 8.089], [-1.453, 5.874, 8.089], [2.907, 3.356, 8.089], [0.0, 3.356, 8.089], [-5.813, 13.425, 8.089], [1.453, 0.839, 8.089], [-7.27, 12.587, 6.59], [-5.817, 10.07, 6.59], [-4.363, 12.587, 6.59], [-4.363, 7.553, 6.59], [-2.91, 10.07, 6.59], [-2.91, 5.036, 6.59], [-1.456, 7.553, 6.59], [-1.456, 2.518, 6.59], [-0.003, 5.036, 6.59], [4.357, 2.518, 6.59], [1.45, 2.518, 6.59], [-7.273, 10.909, 5.5], [-5.82, 8.392, 5.5], [-4.367, 10.909, 5.5], [-4.367, 5.874, 5.5], [-2.913, 8.392, 5.5], [1.447, 5.874, 5.5], [-1.46, 5.874, 5.5], [2.9, 3.357, 5.5], [-0.007, 3.357, 5.5], [-5.82, 13.426, 5.5], [1.447, 0.84, 5.5], [-4.348, 12.6, 14.889], [-1.839, 11.33, 14.527], [-2.471, 16.324, 14.546], [-8.238, 18.38, 14.578], [-5.556, 17.014, 14.556], [-10.601, 19.362, 14.585], [-8.948, 23.254, 14.553], [-2.192, 13.81, 14.491], [-4.234, 10.336, 14.382], [-4.462, 14.901, 14.426], [-6.003, 19.329, 14.589], [-7.774, 16.028, 14.502], [-8.44, 20.9, 14.618], [-11.034, 21.698, 14.521], [-3.47, 14.402, 16.62], [-0.832, 13.274, 16.611], [-6.182, 15.445, 16.586], [-7.218, 20.131, 16.594], [-8.948, 16.506, 16.592], [-9.864, 21.241, 16.6], [-12.646, 22.296, 16.585], [-2.954, 12.032, 16.695], [-10.477, 23.542, 16.522], [-5.709, 13.123, 16.71], [-6.784, 17.754, 16.594], [-3.998, 16.72, 16.536], [-9.402, 18.878, 16.662], [-7.669, 22.51, 16.586], [-4.325, 12.582, 18.613], [-1.626, 11.503, 18.613], [-2.664, 16.178, 18.613], [-8.062, 18.336, 18.613], [-5.363, 17.257, 18.613], [-10.761, 19.415, 18.613], [-9.1, 23.011, 18.613], [-2.145, 13.841, 18.613], [-3.806, 10.245, 18.613], [-4.844, 14.92, 18.613], [-5.882, 19.594, 18.613], [-7.543, 15.998, 18.613], [-8.581, 20.673, 18.613], [-11.28, 21.752, 18.613], [-3.495, 14.38, 20.633], [-0.796, 13.301, 20.633], [-6.194, 15.459, 20.633], [-7.232, 20.134, 20.633], [-8.893, 16.538, 20.633], [-9.931, 21.213, 20.633], [-12.63, 22.292, 20.633], [-2.976, 12.043, 20.633], [-10.45, 23.55, 20.633], [-5.675, 13.121, 20.633], [-6.713, 17.796, 20.633], [-4.014, 16.718, 20.633], [-9.412, 18.875, 20.633], [-7.751, 22.471, 20.633]]}, "work_of_adhesion_is_capped": "The calculated work to part is larger than the metal's own work of cohesion, so the work of adhesion is the latter. The work to part is the interface's, and a margin of under about 0.1 J/m² doesn't settle which would break first.", "run_times": ["search of a film's placings with PET-MAD (122 atoms): 102 s on 16 vCPUs (AMD EPYC).", "r²SCAN+rVV10 relaxation of a slab, 5 runs (56 to 122 atoms): 80 to 328 s each on 16 vCPUs (AMD EPYC, Intel Xeon)."]}